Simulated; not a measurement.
{"formula": "YNi2Ge2", "space_group": "I4/mmm", "property": "plasma frequency and Fermi velocity", "method": {"name": "r²SCAN", "program": "The DFT code and BoltzTraP2 26.3.1", "known_error": "In our tests on 28 metals, its plasma frequencies missed the measured ones by 13% in the median and were mostly too high, most of all in the magnets Fe and FeSn, at 1.7 and 2.6 times the measured."}, "notes": ["BoltzTraP2 interpolated the bands from 264 irreducible k-points. The sums over the Fermi surface are at 300 K, without spin–orbit coupling. The plasma frequency is Drude's, unscreened. All electrons are taken to have one mean free path λ, which isn't calculated. Correlations that make electrons heavier are left out."], "values": {"plasma_frequency_eV": 4.93, "rms_fermi_velocity_1e5_m_per_s": 5.0, "resistivity_times_mean_free_path_1e-16_ohm_m2": 11.2, "lowest_plasma_frequency_eV": 4.46, "highest_plasma_frequency_eV": 5.76, "resistivity_times_mean_free_path_along_best_axis_1e-16_ohm_m2": 9.25, "resistivity_times_mean_free_path_along_worst_axis_1e-16_ohm_m2": 12.4}, "structure": {"cell": {"a": 4.045, "c": 9.715}, "sites": [["Y", "2a", 0, 0, 0], ["Ni", "4d", 0, 0.5, 0.25], ["Ge", "4e", 0, 0, 0.3702]], "relaxed_in": "r²SCAN", "starting_structure": "a calculated one from the Materials Project"}, "ground_state": {"method": "r²SCAN", "program": "dft", "energy_above_hull_meV_per_atom": 0, "magnetic_order": "none"}, "notes_on_the_results": {"notes": ["The plasma frequency is 4.46 eV in the ab plane and 5.76 along c, with a root mean square of 4.93.", "The resistivity times λ is 12.4 × 10⁻¹⁶ Ω m² in the ab plane and 9.25 along c, with a harmonic mean of 11.2."]}, "run_times": {"this_property": ["r²SCAN single point with band energies, 3 runs (5 atoms, 576 k-points): from 7 s (bands at 89 k-points) to 17 s (bands at 320 k-points) on 4 vCPUs (AMD EPYC), summing to 36 s.", "BoltzTraP2, band interpolation and Boltzmann transport, 2 runs (5 atoms, 4 bands): 8 s (89 irreducible k-points) and 8 s (264 irreducible k-points) on 4 vCPUs (AMD EPYC).", "Together these used 3.5 vCPU-minutes."]}}